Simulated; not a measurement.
{"formula": "Sc3HfIn", "space_group": "P2_1/m", "property": "plasma frequency and Fermi velocity", "method": {"name": "r²SCAN", "program": "The DFT code and BoltzTraP2 26.3.1", "known_error": "In our tests on 28 metals, its plasma frequencies missed the measured ones by 13% in the median and were mostly too high, most of all in the magnets Fe and FeSn, at 1.7 and 2.6 times the measured."}, "notes": ["BoltzTraP2 interpolated the bands from 927 irreducible k-points. The sums over the Fermi surface are at 300 K, without spin–orbit coupling. The plasma frequency is Drude's, unscreened. All electrons are taken to have one mean free path λ, which isn't calculated. Correlations that make electrons heavier are left out.", "These are the figures of the magnetic order that is given, and can change much with that order.", "The remaining notes are on the crystal's structure and ground state.", "r²SCAN can give a metal moments that are too large, or that the real one lacks, and can choose the wrong order."], "caution": "The crystal's structure or ground state is in some doubt; see the notes after the results.", "values": {"plasma_frequency_eV": 1.39, "rms_fermi_velocity_1e5_m_per_s": 1.44, "resistivity_times_mean_free_path_1e-16_ohm_m2": 39.1, "lowest_plasma_frequency_eV": 1.0, "highest_plasma_frequency_eV": 1.86, "resistivity_times_mean_free_path_along_best_axis_1e-16_ohm_m2": 22.3, "resistivity_times_mean_free_path_along_worst_axis_1e-16_ohm_m2": 71.8}, "structure": {"cell": {"a": 5.653, "b": 5.097, "c": 8.379, "beta": 107.94}, "sites": [["Sc", "2e", 0.1433, 0.25, 0.098], ["Sc", "2e", 0.3323, 0.25, 0.4997], ["Sc", "2e", 0.7502, 0.25, 0.2835], ["Hf", "2e", 0.5071, 0.25, 0.8932], ["In", "2e", 0.9151, 0.25, 0.6949]], "relaxed_in": "r²SCAN", "starting_structure": "a calculated one from the Alexandria database"}, "ground_state": {"method": "r²SCAN", "program": "dft", "energy_above_hull_meV_per_atom": 76, "magnetic_order": "antiferromagnetic", "kind_of_order_is_decided_in_this_method": false}, "notes_on_the_results": {"notes": ["The plasma frequency is 1.86 eV along b, 1.15 at 6° from the normal to the bc plane and 1.00 at 6° from c, with a root mean square of 1.39. On their own k-mesh, these sums have 0.82 states per eV and atom at the Fermi level.", "The resistivity times λ is 22.3 × 10⁻¹⁶ Ω m² along b, 55.5 at 10° from the normal to the bc plane and 71.8 at 10° from c, with a harmonic mean of 39.1.", "The remaining notes are on the crystal's structure and ground state.", "The magnetic order is undecided, since the lowest states are too close to rank with confidence."]}, "run_times": {"this_property": ["r²SCAN single point with band energies, 8 runs (20 atoms, 210 k-points, spin-polarised): from 1.8 min (bands at 53 k-points) to 7.1 min (bands at 464 k-points) on 16 vCPUs, summing to 32 min.", "BoltzTraP2, band interpolation and Boltzmann transport, 4 runs (20 atoms, 28 bands): from 4 s (53 irreducible k-points) to 8 s (927 irreducible k-points) on 4 vCPUs (AMD EPYC), summing to 23 s.", "Together these used 8.6 vCPU-hours."]}}